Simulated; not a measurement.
{"material": "amorphous SiO₂/largely crystalline HfO₂ with an oxide layer of 75% Te and 25% Zr", "family": "dipole layers between amorphous silica and largely crystalline hafnia", "design": {"dopant": "Te", "codopant": "Zr", "share": 25}, "added_cations_1e14_per_cm2": {"Te": 5.44, "Zr": 1.81}, "method": "Learned potentials made this structure. NEP89 quenched the two films, and PET-MAD relaxed them, and then, with every mass set to 25 u, melted the middle of the stack at 5000 K, held it at 3200 K for 4.5 ps, cooled it to 1400 K in 9 ps and then to 100 K, and relaxed it. r²SCAN at 500 eV (PAW, Γ point, dipole correction) then relaxed it for up to 12 steps, towards 0.12 eV/Å. Atoms tagged 0 stayed where the potentials put them, and those tagged 2 moved as one body. The undoped stacks' and crystalline oxides' values were calculated beforehand in the DFT code, with the same PAW files. A threshold shift is the vacuum step of a blank, which is the same stack with a layer of HfO₂, less this stack's.", "check_against_measurements": "This method missed its check: for six elements, differences between mean shifts were 0.32 V off, where 0.25 was allowed and predicting no change gives 0.44. That supports a large change's direction, and not its size. The other quantities are unchecked. No measured shift was compared for Te. No measured shift was compared for Zr.", "limits": "There is no silicon channel, gate metal or fixed charge, and the layer was put at the interface by hand. The potentials have no explicit long-range electrostatics. PET-MAD's energies favour large dipoles more than r²SCAN's do, so it probably exaggerates differences between layers. The slab's free faces can set its gap. The melt's height is fixed by an assumed volume for each oxide, which the added thickness mostly repeats.", "note": "This is one small glass. Its step scatters from glass to glass by 0.6 to 1.2 V, depending on the layer, so only the mean of many is a prediction. A state's shares are as the DFT code divides it among the atoms, and another division would give other shares.", "zero_of_the_shifts": "The blank only adds HfO₂ to HfO₂, which should shift nothing, yet its vacuum step lies 0.26 ± 0.05 V from that of the stack with no layer, for an unknown cause. So the zero of these shifts is unsure by about that much, and those from the blank were mostly more negative than the measured ones.", "threshold_shift_of_all_cells_V": {"mean": -0.697, "standard_error": 0.067, "cells": 126, "mean_from_the_stack_with_no_layer": -0.439}, "r2SCAN": {"vacuum_step_hafnia_less_silica_eV": -1.031, "slab_gap_eV": 3.44, "highest_filled_state_shares": {"O": 0.94, "Si": 0.0, "Hf": 0.05, "Te": 0.0, "Zr": 0.0}, "lowest_empty_state_shares": {"O": 0.45, "Si": 0.01, "Hf": 0.11, "Te": 0.43, "Zr": 0.0}, "threshold_shift_V": -0.644, "largest_force_left_eV_per_angstrom": 0.118, "dopants": {"Te": {"effective_coordination_number": 3.56, "oxygen_bond_angstrom": 1.958, "share_of_its_oxygens_on_Si": 0.23, "share_of_its_oxygens_on_Hf": 0.77}, "Zr": {"effective_coordination_number": 5.16, "oxygen_bond_angstrom": 2.072, "share_of_its_oxygens_on_Si": 0.25, "share_of_its_oxygens_on_Hf": 0.75}}, "Si_O_Si_bridges": 42, "oxygens_on_one_Si": 12, "O_O_bonds": 0}, "structure_from_the_learned_potentials": {"cell_angstrom": [10.5, 10.5, 30.0], "elements": "O O O Si O O O Si Si Si O O O O Si O O O O O O O O O O Si Si O O O Si Si O Si O O Si O O O Si Si Si O Si O O Si O O O O O O O O Si O Si O O Si Si O Si O Si Si O Si O O O Hf O O Hf O O Hf O O O Hf O O Hf Hf Hf O O Hf Hf O O O Hf Hf O O O O O O O Hf O Hf Hf Hf O O O O O O O Hf O O Hf O O Hf O Hf O O O Hf Hf O Hf O O O O O O O O Hf Hf O Te O O O Te Te O O O O O Te Zr O O O Te O O Zr Te O O O", "tags": "100111011010110110000010100110101110001000001010011100100010110000110111221221111112122221112211212222122111121212221111221121111111212112222121111111111111111111111111", "positions_angstrom": [[9.088, 1.176, 13.064], [8.244, 7.063, 5.194], [1.873, 1.411, 7.014], [3.805, 6.88, 17.32], [3.286, 3.953, 10.476], [2.387, 6.324, 10.186], [1.326, 9.439, 7.283], [6.582, 6.014, 10.738], [9.529, 2.64, 9.606], [7.905, 9.722, 8.49], [6.514, 2.494, 12.588], [9.821, 8.393, 6.473], [0.4, 10.229, 12.004], [3.667, 2.594, 13.562], [4.308, 3.884, 6.403], [2.775, 6.587, 18.589], [4.95, 5.931, 10.837], [9.495, 9.501, 8.82], [7.973, 9.884, 5.279], [5.726, 4.216, 5.68], [7.394, 2.097, 5.547], [3.8, 10.243, 7.508], [3.17, 0.832, 11.632], [7.485, 3.846, 7.596], [7.263, 5.864, 9.262], [7.238, 3.66, 5.983], [0.405, 1.994, 6.763], [10.479, 2.065, 10.77], [7.212, 4.73, 11.54], [1.698, 5.361, 7.75], [6.577, 9.097, 11.229], [2.68, 9.256, 8.13], [5.696, 3.165, 10.096], [3.422, 9.789, 11.126], [8.057, 2.352, 10.311], [7.784, 0.582, 7.609], [1.443, 4.853, 6.219], [3.001, 4.612, 5.708], [2.428, 3.068, 17.197], [8.394, 4.509, 5.205], [8.338, 4.94, 8.454], [3.43, 1.327, 7.403], [1.965, 6.646, 8.689], [0.536, 7.417, 8.746], [8.209, 10.421, 13.696], [4.382, 4.26, 8.007], [9.444, 4.258, 9.42], [0.031, 8.687, 7.875], [7.431, 8.528, 7.451], [2.638, 9.642, 9.711], [5.013, 9.477, 11.131], [7.285, 9.791, 12.504], [0.649, 3.451, 6.126], [0.347, 5.81, 5.416], [7.138, 9.753, 9.866], [4.195, 2.248, 6.316], [9.213, 5.822, 5.731], [9.158, 5.789, 7.358], [6.901, 3.152, 11.156], [9.852, 1.128, 5.883], [5.618, 2.763, 15.343], [2.628, 1.438, 13.06], [8.248, 0.815, 6.055], [3.086, 7.684, 8.07], [8.273, 8.459, 6.036], [10.147, 2.132, 8.158], [3.416, 5.462, 11.059], [4.292, 3.338, 9.361], [3.798, 1.894, 8.875], [10.457, 1.266, 12.181], [2.845, 8.706, 12.17], [6.901, 7.502, 11.298], [9.22, 1.054, 22.53], [5.296, 9.891, 23.231], [7.052, 7.153, 21.725], [4.022, 2.748, 24.428], [5.496, 6.212, 22.918], [7.47, 4.99, 20.148], [9.49, 7.876, 22.068], [9.413, 3.821, 20.238], [0.448, 3.983, 18.801], [4.737, 6.13, 20.764], [0.271, 2.493, 20.823], [2.916, 7.774, 24.174], [10.463, 0.98, 18.271], [1.128, 4.424, 22.735], [5.39, 2.678, 22.888], [7.85, 1.012, 24.066], [0.458, 6.42, 22.718], [8.719, 9.086, 17.38], [5.54, 2.242, 20.644], [9.901, 9.78, 18.995], [2.676, 4.427, 24.037], [3.477, 9.729, 24.623], [8.918, 3.708, 22.262], [5.209, 7.23, 18.147], [0.057, 2.622, 22.995], [6.319, 3.645, 19.33], [6.095, 8.16, 23.72], [6.944, 5.999, 24.415], [3.882, 4.331, 22.392], [6.41, 4.397, 22.511], [4.434, 4.383, 18.901], [8.81, 9.532, 24.028], [1.221, 8.369, 23.265], [10.139, 8.507, 16.054], [1.001, 8.894, 17.713], [2.775, 10.051, 16.239], [5.317, 8.009, 20.183], [8.071, 7.633, 23.589], [9.11, 9.28, 14.427], [9.218, 2.681, 24.547], [7.149, 0.611, 14.748], [1.545, 2.757, 24.6], [1.646, 6.183, 24.479], [1.2, 0.765, 23.06], [0.863, 9.724, 20.569], [4.186, 0.734, 19.522], [7.971, 2.393, 19.665], [1.99, 6.67, 21.055], [10.307, 9.862, 22.466], [3.949, 7.801, 22.516], [2.907, 2.022, 20.14], [7.191, 0.72, 20.541], [6.233, 0.068, 24.806], [4.218, 3.637, 16.933], [7.217, 7.957, 19.225], [4.534, 0.5, 15.826], [8.718, 9.975, 20.592], [1.755, 8.152, 19.611], [6.258, 0.672, 16.841], [6.264, 0.097, 18.851], [7.982, 4.325, 23.913], [2.83, 0.511, 18.015], [6.513, 0.95, 22.501], [10.027, 5.585, 21.051], [4.003, 5.58, 16.407], [6.743, 2.764, 24.396], [9.374, 6.057, 23.925], [3.899, 0.952, 22.552], [4.101, 6.04, 24.437], [8.633, 6.789, 20.338], [2.775, 1.148, 24.199], [6.228, 9.14, 16.56], [1.089, 5.859, 13.344], [7.882, 1.927, 16.871], [2.709, 0.163, 14.053], [1.131, 2.058, 13.008], [0.004, 5.346, 17.346], [5.35, 1.517, 13.859], [6.676, 4.3, 17.305], [5.738, 9.699, 21.149], [9.04, 5.558, 18.517], [9.56, 6.628, 16.076], [3.425, 8.229, 16.528], [7.774, 3.532, 15.942], [1.262, 8.992, 13.261], [2.875, 5.598, 12.604], [9.663, 3.901, 16.403], [3.658, 9.088, 19.704], [7.092, 7.706, 17.312], [0.398, 7.216, 12.283], [10.202, 7.731, 19.441], [1.419, 2.173, 18.835], [3.151, 5.095, 20.427], [5.147, 2.08, 18.004], [1.425, 7.196, 14.639], [1.032, 9.661, 15.251]]}, "structure_after_r2SCAN": {"cell_angstrom": [10.5, 10.5, 30.0], "elements": "O O O Si O O O Si Si Si O O O O Si O O O O O O O O O O Si Si O O O Si Si O Si O O Si O O O Si Si Si O Si O O Si O O O O O O O O Si O Si O O Si Si O Si O Si Si O Si O O O Hf O O Hf O O Hf O O O Hf O O Hf Hf Hf O O Hf Hf O O O Hf Hf O O O O O O O Hf O Hf Hf Hf O O O O O O O Hf O O Hf O O Hf O Hf O O O Hf Hf O Hf O O O O O O O O Hf Hf O Te O O O Te Te O O O O O Te Zr O O O Te O O Zr Te O O O", "tags": "100111011010110110000010100110101110001000001010011100100010110000110111221221111112122221112211212222122111121212221111221121111111212112222121111111111111111111111111", "positions_angstrom": [[9.295, 1.049, 13.037], [8.244, 7.063, 5.194], [1.873, 1.411, 7.014], [4.148, 6.58, 17.067], [3.321, 3.912, 10.478], [2.412, 6.279, 10.168], [1.326, 9.439, 7.283], [6.601, 5.941, 10.736], [9.57, 2.653, 9.605], [7.905, 9.722, 8.49], [6.624, 2.352, 12.523], [9.821, 8.393, 6.473], [0.587, 10.226, 11.836], [3.898, 2.4, 13.586], [4.308, 3.884, 6.403], [3.123, 6.277, 18.319], [4.974, 5.884, 10.852], [9.495, 9.501, 8.82], [7.973, 9.884, 5.279], [5.726, 4.216, 5.68], [7.394, 2.097, 5.547], [3.8, 10.243, 7.508], [3.324, 0.754, 11.591], [7.485, 3.846, 7.596], [7.249, 5.843, 9.248], [7.238, 3.66, 5.983], [0.405, 1.994, 6.763], [10.553, 2.158, 10.786], [7.241, 4.651, 11.515], [1.698, 5.361, 7.75], [6.662, 8.998, 11.213], [2.68, 9.256, 8.13], [5.741, 3.123, 10.056], [3.511, 9.696, 11.114], [8.108, 2.293, 10.262], [7.784, 0.582, 7.609], [1.443, 4.853, 6.219], [3.001, 4.612, 5.708], [2.79, 2.747, 17.006], [8.394, 4.509, 5.205], [8.338, 4.94, 8.454], [3.43, 1.327, 7.403], [1.965, 6.646, 8.689], [0.536, 7.417, 8.746], [8.472, 10.218, 13.59], [4.382, 4.26, 8.007], [9.443, 4.27, 9.432], [0.031, 8.687, 7.875], [7.431, 8.528, 7.451], [2.706, 9.621, 9.707], [5.096, 9.358, 11.206], [7.521, 9.662, 12.394], [0.649, 3.451, 6.126], [0.347, 5.81, 5.416], [7.108, 9.702, 9.837], [4.195, 2.248, 6.316], [9.213, 5.822, 5.731], [9.158, 5.789, 7.358], [6.945, 3.07, 11.118], [9.852, 1.128, 5.883], [5.907, 2.442, 15.235], [2.802, 1.324, 13.034], [8.248, 0.815, 6.055], [3.086, 7.684, 8.07], [8.273, 8.459, 6.036], [10.147, 2.132, 8.158], [3.437, 5.422, 11.051], [4.324, 3.321, 9.351], [3.798, 1.894, 8.875], [10.632, 1.24, 12.12], [2.878, 8.58, 12.084], [6.972, 7.408, 11.302], [9.665, 0.637, 22.336], [5.742, 9.474, 23.036], [7.523, 6.688, 21.571], [4.468, 2.331, 24.234], [5.941, 5.794, 22.724], [7.888, 4.562, 19.945], [9.94, 7.477, 21.877], [9.795, 3.404, 20.072], [0.757, 3.622, 18.576], [5.154, 5.726, 20.571], [0.69, 2.1, 20.615], [3.361, 7.357, 23.98], [10.85, 0.619, 18.056], [1.573, 4.007, 22.541], [5.835, 2.261, 22.694], [8.295, 0.594, 23.872], [0.904, 6.004, 22.524], [9.08, 8.683, 17.251], [5.935, 1.842, 20.466], [10.324, 9.424, 18.822], [3.121, 4.01, 23.843], [3.922, 9.312, 24.429], [9.357, 3.277, 22.077], [5.543, 6.937, 17.915], [0.503, 2.205, 22.801], [6.739, 3.232, 19.13], [6.54, 7.743, 23.526], [7.39, 5.582, 24.221], [4.327, 3.914, 22.198], [6.856, 3.98, 22.317], [4.834, 4.031, 18.742], [9.255, 9.116, 23.834], [1.667, 7.952, 23.071], [10.492, 8.169, 15.898], [1.37, 8.53, 17.493], [3.047, 9.743, 16.076], [5.646, 7.634, 19.981], [8.516, 7.216, 23.395], [9.45, 9.066, 14.205], [9.664, 2.264, 24.353], [7.391, 0.334, 14.642], [1.99, 2.34, 24.406], [2.092, 5.766, 24.285], [1.645, 0.348, 22.865], [1.268, 9.363, 20.371], [4.526, 0.417, 19.358], [8.358, 1.971, 19.479], [2.413, 6.265, 20.868], [10.752, 9.444, 22.272], [4.395, 7.384, 22.322], [3.292, 1.761, 19.94], [7.554, 0.286, 20.335], [6.679, -0.349, 24.612], [4.573, 3.322, 16.757], [7.564, 7.537, 19.051], [4.83, 0.167, 15.65], [9.091, 9.571, 20.366], [2.146, 7.723, 19.431], [6.567, 0.304, 16.669], [6.556, -0.304, 18.681], [8.427, 3.908, 23.719], [3.168, 0.167, 17.869], [6.958, 0.533, 22.307], [10.421, 5.176, 20.856], [4.372, 5.252, 16.195], [7.189, 2.347, 24.202], [9.82, 5.64, 23.731], [4.345, 0.535, 22.358], [4.546, 5.622, 24.243], [9.045, 6.405, 20.143], [3.22, 0.731, 24.004], [6.643, 8.79, 16.36], [1.088, 5.78, 13.278], [8.197, 1.566, 16.746], [2.892, 0.013, 13.967], [1.318, 1.982, 12.982], [0.325, 4.982, 17.127], [5.53, 1.256, 13.758], [7.043, 3.941, 17.123], [6.212, 9.227, 20.998], [9.392, 5.287, 18.283], [9.885, 6.278, 15.84], [3.761, 7.918, 16.248], [8.105, 3.132, 15.764], [1.288, 8.934, 13.149], [2.874, 5.518, 12.583], [9.964, 3.548, 16.213], [4.02, 8.738, 19.557], [7.444, 7.334, 17.139], [0.423, 7.13, 12.224], [10.634, 7.355, 19.268], [1.783, 1.838, 18.625], [3.598, 4.642, 20.279], [5.487, 1.727, 17.84], [1.548, 7.116, 14.526], [1.233, 9.529, 15.153]]}, "run_times": ["melt and quench of 2 cells with the learned potential PET-MAD, 64 runs (168 atoms): 2,189 to 7,628 s each on 4 vCPUs (AMD EPYC, Intel Xeon).", "r²SCAN relaxation, 128 runs (168 atoms): 124 to 956 s each on 16 vCPUs (AMD EPYC, Intel Xeon).", "HSE06 single point, 3 runs (168 atoms): 392 to 545 s each on 16 vCPUs (AMD EPYC)."]}